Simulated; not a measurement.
{"formula": "Ba3MgRuIrO9", "space_group": "P-3m1", "property": "core-level shift in X-ray photoemission", "of": {"line": "O 1s", "reference": "IrO₂, in space group 136"}, "method": {"name": "r²SCAN without spin–orbit coupling, with a core electron taken out of one atom in a supercell of 180 atoms, and the valence electrons relaxed (ΔSCF). Our own script subtracts the reference crystal's result", "program": "VASP 6.6.1, with our DFT code and pydefect 0.10.1 for a charged supercell's images", "known_error": "Our only tests on magnets were ten lines of Fe, Co, Ni, NiO, Co₃Sn₂S₂, CuBi₂O₄ and VN (to which r²SCAN gives moments), of which divalent Cu's lay 1.5 eV below the measured one, and the others from 0.7 below to 0.4 above, while in ionic oxides without moments most lines were about 1 eV too high."}, "notes": ["The spins were started in the crystal's antiferromagnetic order. The reference, IrO₂, is calculated with no moments allowed, so any shift includes what the moments themselves do.", "The hole leaves the supercell charged. The screening part includes a correction of +0.09 eV for its periodic images, with the electrons' permittivity of 8.4 to 38.8 that our DFT code gives in PBEsol+U.", "Counted from the valence band's top, as the known error's measurements of such crystals are too, a shift tells as much of that top as of the atom's charge. Counted from the Fermi level, as most spectra are, the line would lie higher by up to that top's real distance from the conduction band. The top is r²SCAN's, whose error differs between kinds of state, so a small shift between two crystals with unlike tops may be the functional's.", "The sites of O are numbered as the structure lists them, and a value without a site is the mean over its atoms.", "A positive shift is a higher binding energy than the reference's. The initial-state part is from the level's depth in the ground state, and the screening part is positive where the hole is screened less well than in the reference. Satellites, vibrations and surfaces are left out.", "The level's depth is from the crystal's own cell, and the screening part from two runs of the supercell with the same settings, with the hole and without. There the hole's atom is a species of its own, and the others may have softer PAW files.", "The reference was calculated at its measured structure.", "The remaining notes are on the crystal's structure and ground state.", "With spin–orbit coupling a gap in r²SCAN is usually too narrow, so it needn't be nearer the real one than the gap without.", "The magnetic orders were compared without spin–orbit coupling, which is strong on Ru and Ir, and can change which is lowest.", "r²SCAN can choose the wrong magnetic order, or give one to a crystal that really has none."], "caution": "The crystal's structure or ground state is in some doubt; see the notes after the results.", "structure": {"cell": {"a": 5.773, "c": 14.212}, "sites": [["Ba", "2c", 0, 0, 0.2488], ["Ba", "2d", "1/3", "2/3", 0.0883], ["Ba", "2d", "1/3", "2/3", 0.41], ["Mg", "1a", 0, 0, 0], ["Mg", "1b", 0, 0, 0.5], ["Ru", "2d", "1/3", "2/3", 0.6531], ["Ir", "2d", "1/3", "2/3", 0.8448], ["O", "6i", 0.1717, 0.8283, 0.583], ["O", "6i", 0.1709, 0.8291, 0.9181], ["O", "6i", 0.484, 0.516, 0.7498]], "relaxed_in": "r²SCAN", "starting_structure": "a calculated one from the Materials Project"}, "values": {"binding_energy_from_the_valence_band_top_eV": 528.71, "binding_energy_shift_eV": -1.29, "initial_state_part_eV": -1.58, "screening_part_eV": 0.29, "binding_energy_from_the_valence_band_top_by_site_eV": {"O1": 528.74, "O2": 528.39, "O3": 529.01}, "binding_energy_shift_by_site_eV": {"O1": -1.26, "O2": -1.61, "O3": -0.99}, "initial_state_part_by_site_eV": {"O1": -1.68, "O2": -1.69, "O3": -1.36}, "screening_part_by_site_eV": {"O1": 0.42, "O2": 0.07, "O3": 0.38}, "counted_from": "the valence band's top", "reference_counted_from": "the Fermi level"}, "ground_state": {"method": "r²SCAN", "program": "our DFT code", "energy_above_hull_meV_per_atom": 3, "magnetic_order": "antiferromagnetic"}, "notes_on_the_results": {"notes": ["In r²SCAN, whose gaps are usually too narrow, the hole at O2 and O3 pulls an empty level down to the valence band, and 0.2 electrons fall into it. That makes the energy less sure than usual. If a real hole does so too, its line has satellites, and this is the energy of its best screened part.", "The remaining notes are on the crystal's structure and ground state.", "In its magnetic order, a distortion strains the crystal by up to 0.4% and shifts atoms by up to 0.02 Å, which is averaged out in the structure that is given.", "Without a U, the gap in r²SCAN of a compound with moments on an open d shell can be several times too narrow."]}, "run_times": {"this_property": ["Our DFT code, PBEsol+U DFPT permittivity and Born charges with their ground state (60 atoms, 36 k-points, further k-points of its own for the field's response, spin-polarised): 15 min on 16 vCPUs (AMD EPYC).", "pydefect, image-charge correction: 2 s on 4 vCPUs (AMD EPYC).", "Its runs, timed or not, include those on its reference."]}}